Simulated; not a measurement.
{"formula": "CdSnP14", "space_group": "Pnma", "property": "Bader charges", "method": {"name": "r²SCAN, with Bader's analysis of the density", "program": "our DFT code", "known_error": "In our tests on over 100 crystals, our DFT code's and VASP's mean charges of an element differed by 0.01 e in the median, and by about 0.3 e at most, in perchlorates, where our DFT code's match a calculation with all the electrons."}, "notes": ["Sites are numbered by element in the order of the structure's list, and are given only where an element's atoms differ by 0.05 e or more.", "A Bader charge is not an oxidation state: in a salt it's usually smaller, and in an alloy it also counts how the atoms share the space.", "Our own script averages the atoms' charges, and gives any maximum of the density on a bond between two like atoms of a non-metal or metalloid to those atoms.", "The values leave out spin–orbit coupling.", "The remaining notes are on the crystal's structure and ground state.", "The gap in r²SCAN is typically 20 to 30% too narrow, by our tests."], "structure": {"cell": {"a": 13.253, "b": 9.841, "c": 11.062}, "sites": [["Cd", "4c", 0.1792, 0.25, -0.0044], ["Sn", "4c", 0.3315, 0.25, 0.6002], ["P", "4c", 0.0267, 0.25, 0.8372], ["P", "4c", 0.0904, 0.25, 0.393], ["P", "4c", 0.3281, 0.25, 0.8439], ["P", "4c", 0.452, 0.25, 0.2237], ["P", "8d", 0.024, 0.5758, 0.8473], ["P", "8d", 0.0594, 0.082, 0.7115], ["P", "8d", 0.0808, 0.5784, 0.4102], ["P", "8d", 0.139, 0.0458, 0.1356], ["P", "8d", 0.18, 0.0763, 0.3251]], "relaxed_in": "r²SCAN", "starting_structure": "a calculated one from the Materials Project"}, "values": {"mean_charges_e": {"Cd": 0.69, "Sn": 0.81, "P": -0.11}, "charges_of_unlike_sites_e": {"P1": -0.36, "P2": -0.04, "P3": -0.35, "P4": -0.04, "P5": -0.03, "P6": -0.01, "P7": -0.01, "P8": -0.3, "P9": -0.01}, "mean_basin_volumes_Å3": {"Cd": 22.1, "Sn": 28.7, "P": 22.1}}, "ground_state": {"method": "r²SCAN", "program": "our DFT code", "energy_above_hull_meV_per_atom": 0, "magnetic_order": "none"}, "run_times": {"this_property": ["Our DFT code, r²SCAN single point with Bader charges (64 atoms, 36 k-points): 55 s on 16 vCPUs (AMD EPYC)."]}}